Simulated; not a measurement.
{"formula": "Y4Bi3", "space_group": "I-43d", "property": "relaxed structure and formation energy", "method": {"name": "r²SCAN+rVV10", "program": "dft", "known_error": "On compounds with a large volume per atom in our tests, it missed measured formation enthalpies by 0.06 eV per atom and volumes by 1.7% on average. Its competing phases and elements may have used any of our builds. Put on one zero, their energies agreed within 0.13 meV per atom in nine of ten, but about one magnetic run in fifty ended in another state."}, "notes": ["A learned potential took the relaxation's first steps, and DFT finished it. No distortion of lower symmetry was looked for, except any that an order of spins or orbitals brings, so the crystal may be unstable against one.", "The hull is built from a list of measured and predicted phases of these elements, in the same method. Most of those were relaxed by a learned potential and then loosely by DFT, which in a few left the potential's cell as it was.", "In our tests the cohesive energies of 22 transition metals missed by 0.4 eV per atom on average, and a compound carries its elements' errors in proportion.", "Without spin–orbit coupling, which lowers free atoms of Tl, Pb, Bi and Po, the cohesive energy is too high.", "The states at the Fermi level are averaged over about 0.1 eV.", "The formation energy is relative to hcp Y (ferromagnetic in r²SCAN+rVV10, unlike the real metal; the moments lower that metal by about 40 meV per Y atom) and rhombohedral Bi.", "Our list of phases has no other structure of this formula, so none was compared.", "r²SCAN+rVV10 can give a metal moments that are too large, or that the real one lacks, and can choose the wrong order."], "values": {"formation_energy_eV_per_atom": -0.96, "energy_above_hull_meV_per_atom": 37, "cohesive_energy_eV_per_atom": 4.53, "band_gap_eV": 0.0, "states_at_fermi_level_per_eV_per_atom": 0.3, "unenhanced_sommerfeld_coefficient_mJ_per_K2_per_mol_of_atoms": 0.7, "density_g_per_cm3": 7.95, "volume_Å3_per_atom": 29.32, "magnetic_order": "ferromagnetic", "kind_of_order_is_decided_in_this_method": true, "net_moment_μB_per_formula_unit": 2.94, "formation_energy_with_spin_orbit_eV_per_atom": -0.933, "band_gap_with_spin_orbit_eV": 0.0, "states_at_fermi_level_with_spin_orbit_per_eV_per_atom": 0.29, "dimensions_of_bonding": 3, "is_polar": false, "nearest_neighbours_Å": {"Y–Bi": 3.15}, "neighbours": {"Y": "6 Bi (3 at 3.15 and 3 at 3.34 Å) and 3 Y at 3.57 Å", "Bi": "8 Y (4 at 3.15 and 4 at 3.34 Å)"}, "lowest_mixture_of_other_formulas": [{"formula": "Y5Bi3", "space_group": "Pnma", "share_of_atoms": 0.571, "formation_energy_eV_per_atom": -0.889, "structure_is_from": "the Materials Project"}, {"formula": "YBi", "space_group": "Fm-3m", "share_of_atoms": 0.429, "formation_energy_eV_per_atom": -1.141, "structure_is_from": "the Materials Project"}], "energy_above_that_mixture_meV_per_atom": 37}, "structure": {"cell": {"a": 9.363}, "sites": [["Y", "16c", 0.074, 0.074, 0.074], ["Bi", "12a", 0.375, 0, 0.25]], "relaxed_in": "r²SCAN+rVV10", "before_relaxation": {"source": "a calculated one, made by putting other elements into a structure from the Materials Project or the Crystallography Open Database and relaxing it with the learned potential PET-OMat", "space_group": "I-43d", "cell": {"a": 9.41}, "sites": [["Y", "16c", 0.0732, 0.0732, 0.0732], ["Bi", "12a", 0.375, 0, 0.25]]}}, "notes_on_the_results": {"notes": ["The values with spin–orbit coupling rest on a further run, with no atom moved and the spins started along c. All the others leave it out. In our tests on four compounds of Pb, formation energies lay 0.12 eV per atom below measured enthalpies on average without the coupling, and 0.03 below with it. The coupling's change in the states at the Fermi level is only rough, above all near a band's edge, since its tetrahedra aren't corrected for the bands' curvature.", "The relaxed crystal is itself among the listed phases, one built by analogy with a form of Tb₄Bi₃.", "It has no gap, as the valence and conduction bands overlap, by at least 0.23 eV.", "With spin–orbit coupling it has no gap, as the valence and conduction bands, of both spins together, overlap by at least 0.12 eV. Without it there is none, as they overlap by at least 0.23 eV. The two overlaps come from different k-points, so a change in them needn't all be the coupling's."]}, "run_times": {"relaxation_and_ground_state": ["The learned potential PET-MAD, first guess at the structure, which DFT may not use (14 atoms): 12 s on 4 vCPUs (AMD EPYC).", "r²SCAN+rVV10 single point, 9 runs: from 8 s (14 atoms, 5×5×5 k-mesh, light settings) to 18 min (28 atoms, 64 k-points, spin-polarised, light settings) on 4 vCPUs, summing to 29 min.", "r²SCAN+rVV10 relaxation (14 atoms, 5×5×5 k-mesh, spin-polarised, 5 steps): 97 s on 4 vCPUs (Intel Xeon Platinum 8375C).", "r²SCAN+rVV10 relaxation, 3 runs (28 atoms, spin-polarised): from 2.0 min (108 k-points, 2 steps) to 4.7 min (48 k-points, 5 steps) on 16 vCPUs, summing to 9.0 min.", "r²SCAN+rVV10 single point, 3 runs (14 atoms, 5×5×5 k-mesh, spin-polarised, light settings): 4.2 to 7.2 min each on 4 vCPUs (Intel Xeon 6975P-C), summing to 16 min.", "r²SCAN+rVV10 single point with band energies, 4 runs (14 atoms, 6×6×6 k-mesh, spin-polarised): from 42 s (bands at 2 k-points) to 99 s (bands at 98 k-points) on 4 vCPUs, summing to 4.9 min.", "r²SCAN+rVV10 single point with band energies, 2 runs (14 atoms, 6×6×6 k-mesh, spin-polarised): 20 s (bands at 29 k-points) and 32 s (bands at 31 k-points) on 16 vCPUs.", "r²SCAN+rVV10 single point with band energies (14 atoms, 6×6×6 k-mesh, bands at 98 k-points, spin-polarised): 5 s on one H100 GPU.", "r²SCAN+rVV10 single point with density of states (14 atoms, 4×4×4 k-mesh, 8×8×8 k-mesh for the density of states, spin-polarised): 41 s on 4 vCPUs (AMD EPYC 9R45).", "r²SCAN+rVV10+SOC single point with density of states (14 atoms, 4×4×4 k-mesh, 8×8×8 k-mesh for the density of states): 6.3 min on 16 vCPUs (AMD EPYC).", "r²SCAN+rVV10+SOC single point with band energies (14 atoms, 4×4×4 k-mesh, bands at 14 k-points): 14 min on 4 vCPUs (Intel Xeon 6975P-C).", "Together these used 8.8 vCPU-hours and 5 s of an H100."]}}